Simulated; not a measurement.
{"formula": "Ca2Pt3Ga4Sn", "space_group": "P-4m2", "property": "orbital make-up of the electronic states", "method": {"name": "r²SCAN, with Löwdin's projections of the states", "program": "our DFT code", "known_error": "In our tests on 61 crystals, our DFT code and VASP agreed within 0.05 eV on a centre and 1 point on a share nine times in ten, but another choice of orbitals often changes a share by 10 to 60% of itself, and typically moves a centre by 0.1 eV, or by 0.3 for an early metal's d and 0.7 for a metal's p."}, "notes": ["Our DFT code projects the states on free atoms' orbitals, made orthogonal by Löwdin's method, and our own script averages over energy, so counts and shares are approximate.", "A shell's centre is the mean energy of the middle 80% of its filled states, over all its element's atoms, and its marks are the means around their 10% and 90% points. Its count includes its share of the bonds, so a formally empty shell has one too.", "Energies are from the Fermi level, and states are counted down to −12 eV, or −17 for Ga 4s, Ga 4p, Sn 5s and Sn 5p. A shell may have gaps between its marks, so its centre is a mean and needn't be a level. Weight in a distant band can pull a mark far out, and the centre too.", "Densities of states are of both spins, and are converged to about 5%, except beside narrow peaks and in dips. Those at the Fermi level are averaged over about 0.1 eV, so beside a steep edge they take in its tail.", "The rest of the states lies in shells that aren't named, such as most elements' outer s, or in no orbital, as between the atoms. Most metals' empty p shells aren't projected on, so their neighbours' counts and shares take in part of that weight.", "The empty d shell of Ca is projected on for the shares, and not for the counts.", "The d shell of Ca is wide enough to take in part of the neighbours' states, so its weight at the Fermi level can be too high.", "These states are calculated without spin–orbit coupling, which would split Pt 5d and Sn 5p."], "structure": {"cell": {"a": 4.221, "c": 11.014}, "sites": [["Ca", "2g", 0, 0.5, 0.2596], ["Pt", "1a", 0, 0, 0], ["Pt", "2g", 0, 0.5, 0.6264], ["Ga", "1c", 0.5, 0.5, 0.5], ["Ga", "1d", 0, 0, 0.5], ["Ga", "2g", 0, 0.5, 0.8492], ["Sn", "1b", 0.5, 0.5, 0]], "relaxed_in": "r²SCAN", "starting_structure": "a calculated one from the Alexandria database"}, "values": {"filled_shells": {"Pt 5d": {"electrons_per_atom": 9.1, "centre_eV": -3.58, "lower_mark_eV": -5.2, "upper_mark_eV": -2.0}, "Ga 4s": {"electrons_per_atom": 1.3, "centre_eV": -6.78, "lower_mark_eV": -9.7, "upper_mark_eV": -1.6}, "Ga 4p": {"electrons_per_atom": 2.4, "centre_eV": -3.48, "lower_mark_eV": -7.6, "upper_mark_eV": -0.5}, "Sn 5s": {"electrons_per_atom": 1.2, "centre_eV": -8.08, "lower_mark_eV": -10.7, "upper_mark_eV": -2.2}, "Sn 5p": {"electrons_per_atom": 2.8, "centre_eV": -4.0, "lower_mark_eV": -8.0, "upper_mark_eV": -0.9}}, "states_at_the_fermi_level_per_eV_per_atom": 0.42, "mean_states_per_eV_per_atom_in_ranges_from_the_fermi_level": {"−1.5 to 0 eV": 0.4, "−0.3 to 0 eV": 0.42, "0 to 0.3 eV": 0.42, "0 to 1.5 eV": 0.35}, "shares_at_the_fermi_level_percent": {"Ga 4p": 42, "Pt 5d": 20, "Ca 3d": 17, "Ga 4s": 6, "Sn 5p": 6, "Sn 5s": 1, "the rest": 9}, "states_at_the_fermi_level_per_eV_per_atom_of_its_element": {"Ca 3d": 0.35, "Pt 5d": 0.28, "Ga 4s": 0.06, "Ga 4p": 0.44, "Sn 5s": 0.051, "Sn 5p": 0.24}}, "ground_state": {"method": "r²SCAN", "program": "our DFT code", "energy_above_hull_meV_per_atom": 56, "magnetic_order": "none"}, "notes_on_the_results": {"notes": ["Within 1.5 eV of the Fermi level the density of states, per eV and atom and averaged over about 0.1 eV, is highest (0.52) at the lower end of that range. Within 1.5 eV of the Fermi level it is lowest (0.25) at the upper end of that range."]}, "run_times": {"this_property": ["Our DFT code, r²SCAN single point with density of states, 2 runs (10 atoms, 324 k-points, 1,536-point k-mesh for the density of states): 33 s each on 16 vCPUs (AMD EPYC).", "Of these, the runs added for the analysis of the shells (methods run: r²SCAN) used 8.8 vCPU-minutes.", "Of these, the runs added for the analysis of the Fermi level (methods run: r²SCAN) used 8.8 vCPU-minutes.", "A calculation may also rest on runs that weren't added for it."]}}